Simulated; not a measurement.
{"formula": "Cs4Y3ScSe8", "space_group": "R-3m", "property": "Bader charges", "method": {"name": "r²SCAN+rVV10, with Bader's analysis of the density", "program": "our DFT code", "known_error": "In our tests on over 100 crystals, our DFT code's and VASP's mean charges of an element differed by 0.01 e in the median, and by about 0.3 e at most, in perchlorates, where our DFT code's match a calculation with all the electrons."}, "notes": ["A Bader charge is not an oxidation state: in a salt it's usually smaller, and in an alloy it also counts how the atoms share the space.", "Our own script averages the atoms' charges, and gives any maximum of the density on a bond between two like atoms of a non-metal or metalloid to those atoms.", "The remaining notes are on the crystal's structure and ground state.", "The gap in r²SCAN+rVV10 is typically 20 to 30% too narrow, by our tests."], "structure": {"cell": {"a": 8.33, "c": 24.895}, "sites": [["Cs", "3a", 0, 0, 0], ["Cs", "9e", 0.5, 0, 0], ["Y", "9d", 0.5, 0, 0.5], ["Sc", "3b", 0, 0, 0.5], ["Se", "6c", 0, 0, 0.2295], ["Se", "18h", 0.1613, 0.8387, 0.5612]], "relaxed_in": "r²SCAN+rVV10", "starting_structure": "a calculated one from the Alexandria database"}, "values": {"mean_charges_e": {"Cs": 0.77, "Y": 1.97, "Sc": 1.84, "Se": -1.36}, "mean_basin_volumes_Å3": {"Cs": 36.2, "Y": 15.3, "Sc": 11.4, "Se": 37.1}}, "ground_state": {"method": "r²SCAN+rVV10", "program": "our DFT code", "energy_above_hull_meV_per_atom": 8, "magnetic_order": "none"}, "run_times": {"this_property": ["Our DFT code, r²SCAN+rVV10 single point with Bader charges (16 atoms, 108 k-points): 14 s on 16 vCPUs (AMD EPYC)."]}}